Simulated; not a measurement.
{"formula": "CaSn3(P2O7)2", "space_group": "P2_1/c", "property": "relaxed structure and formation energy", "method": {"name": "r²SCAN", "program": "dft", "known_error": "On oxides and halides in our tests, it missed measured formation enthalpies by 0.07 eV per atom and volumes by 1% on average. Its competing phases and elements may have used any of our builds. Put on one zero, their energies agreed within 0.13 meV per atom in nine of ten, but about one magnetic run in fifty ended in another state."}, "notes": ["The values with spin–orbit coupling rest on a further run, with no atom moved. All the others leave it out.", "The hull is built from a list of measured and predicted phases of these elements, in the same method. Most of those were relaxed by a learned potential and then loosely by DFT, which in a few left the potential's cell as it was.", "A label such as Sn1 counts that element's sites, in the structure's order.", "The formation energy is relative to fcc Ca, grey Sn, black P (measured enthalpies usually start from red P or else from white P, which lies higher) and O₂ molecules.", "Our list of phases has no other structure of this formula, so none was compared.", "The gap in r²SCAN is typically 20 to 30% too narrow, by our tests."], "values": {"formation_energy_eV_per_atom": -2.23, "energy_above_hull_meV_per_atom": 67, "cohesive_energy_eV_per_atom": 5.19, "band_gap_eV": 2.48, "gap_is_direct": true, "least_direct_gap_eV": 2.48, "density_g_per_cm3": 3.96, "volume_Å3_per_atom": 14.19, "magnetic_order": "none", "formation_energy_with_spin_orbit_eV_per_atom": -2.226, "band_gap_with_spin_orbit_eV": 2.45, "least_direct_gap_with_spin_orbit_eV": 2.45, "dimensions_of_bonding": 3, "is_polar": false, "nearest_neighbours_Å": {"P–O": 1.5, "Sn–O": 2.09, "Ca–O": 2.3}, "neighbours": {"Ca": "6 O (2 at 2.30, 2 at 2.50 and 2 at 2.53 Å) [CaO₆ octahedron, angles 75 to 105°; 2 more O at 3.08 Å]", "Sn1": "4 O (2 at 2.42 and 2 at 2.56 Å) [SnO₄ square, angles 86 to 94°]", "Sn2": "4 O (3 at 2.09 to 2.26 and 1 at 2.65 Å) [SnO₄, all to one side, with angles of 77 to 164°; 1 more O at 3.12 Å]", "P1 and P2": "4 O at 1.50 to 1.63 Å", "O1 and O5": "1 P at 1.51 to 1.52 Å, 1 Ca at 2.30 to 2.50 Å and 1 Sn at 2.56 to 2.65 Å", "O2 and O6": "1 P at 1.52 to 1.54 Å and 1 Sn at 2.09 to 2.10 Å (P–O–Sn 130 to 142°)", "O3": "1 P at 1.54 Å, 1 Sn at 2.26 Å (P–O–Sn 125°) and 1 Ca at 2.53 Å", "O4": "2 P at 1.60 and 1.63 Å (130° apart)", "O7": "1 P at 1.50 Å and 1 Sn at 2.42 Å (P–O–Sn 136°)"}, "shortest_distances_of_other_pairs_Å": {"Sn–Sn": 3.2, "Ca–Sn": 3.77}, "lowest_mixture_of_other_formulas": [{"formula": "Sn2P2O7", "space_group": "P-1", "share_of_atoms": 0.75, "formation_energy_eV_per_atom": -2.061, "structure_is_from": "the Materials Project"}, {"formula": "Ca2P2O7", "space_group": "P4_1", "share_of_atoms": 0.25, "formation_energy_eV_per_atom": -3.003}], "energy_above_that_mixture_meV_per_atom": 67}, "structure": {"cell": {"a": 8.81, "b": 7.165, "c": 10.234, "beta": 104.92}, "sites": [["Ca", "2a", 0, 0, 0], ["Sn", "2b", 0.5, 0, 0], ["Sn", "4e", 0.2909, 0.1288, 0.4654], ["P", "4e", 0.067, 0.0597, 0.6842], ["P", "4e", 0.3071, 0.7214, 0.1795], ["O", "4e", 0.1179, 0.0935, 0.8345], ["O", "4e", 0.1107, 0.5503, 0.8675], ["O", "4e", 0.1348, 0.2023, 0.6014], ["O", "4e", 0.1285, 0.6424, 0.156], ["O", "4e", 0.2782, 0.5914, 0.6072], ["O", "4e", 0.3878, 0.5806, 0.1062], ["O", "4e", 0.3869, 0.7273, 0.3281]], "relaxed_in": "r²SCAN", "before_relaxation": {"source": "a calculated one from the Alexandria database", "space_group": "P2_1/c", "cell": {"a": 8.612, "b": 7.519, "c": 10.464, "beta": 105.22}, "sites": [["Ca", "2a", 0, 0, 0], ["Sn", "2b", 0.5, 0, 0], ["Sn", "4e", 0.295, 0.1366, 0.4705], ["P", "4e", 0.0651, 0.0617, 0.6864], ["P", "4e", 0.3151, 0.7084, 0.1745], ["O", "4e", 0.1185, 0.0906, 0.8357], ["O", "4e", 0.1179, 0.5441, 0.8637], ["O", "4e", 0.1309, 0.2045, 0.6064], ["O", "4e", 0.1334, 0.6288, 0.155], ["O", "4e", 0.2799, 0.6103, 0.605], ["O", "4e", 0.3988, 0.5787, 0.0976], ["O", "4e", 0.403, 0.711, 0.3202]]}}, "notes_on_the_results": {"notes": ["DFT reaches this structure both by itself and after a learned potential has taken the relaxation's first steps. No distortion of lower symmetry was looked for, except any that an order of spins or orbitals brings, so the crystal may be unstable against one.", "Through its 6 O, Ca shares edges with 2 Sn, and corners with 2 Sn and 6 P. Through its 4 O, Sn1 shares corners with 2 Ca and 4 P. Through its 4 O, Sn2 shares an edge with 1 Ca, and corners with 4 P. Through its 4 O, P1 shares corners with 2 Ca, 3 Sn and 1 P (P–O–P 130°). Through its 4 O, P2 shares corners with 1 Ca, 3 Sn and 1 P (P–O–P 130°).", "No moments survive from a start with parallel spins.", "The band gap is direct, at the zone-boundary point k = (0.5, 0, 0). The conduction bands are as low at a point near k = (0.49, 0.17, 0.02), to within 0.01 eV. Here k is in the reciprocal axes of the conventional cell."]}, "run_times": {"relaxation_and_ground_state": ["The learned potential PET-MAD, first guess at the structure, which DFT may not use (44 atoms): 17 s on 4 vCPUs (AMD EPYC).", "r²SCAN single point, 3 runs (44 atoms): from 14 s (60 k-points) to 17 s (18 k-points, spin-polarised) on 16 vCPUs (AMD EPYC), summing to 47 s.", "r²SCAN single point (44 atoms, 12 k-points): 21 s on 4 vCPUs (AMD EPYC).", "r²SCAN relaxation, 2 runs (44 atoms): 17 s (12 k-points, 8 steps) and 18 s (18 k-points, 9 steps) on 16 vCPUs (AMD EPYC).", "r²SCAN single point with band energies, 3 runs (44 atoms, 18 k-points): from 19 s (bands at 26 k-points) to 39 s (bands at 70 k-points) on 16 vCPUs (AMD EPYC), summing to 86 s.", "r²SCAN+SOC single point with band energies (44 atoms, 12 k-points, bands at 14 k-points): 41 s on 16 vCPUs (AMD EPYC).", "Together these used 58 vCPU-minutes."]}}